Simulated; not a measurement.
{"formula": "Ga2SnGeS6", "space_group": "Fdd2", "property": "the gap and the moments in HISS, a hybrid with two range separations", "method": {"name": "a middle-range hybrid, starting from the crystal as relaxed in r²SCAN+rVV10", "program": "dft", "run_in": "HISS", "in_general": "HISS has exact exchange only at middle range (Lucero et al., 2012). Spin–orbit coupling and zero-point motion are left out. Allowing for those, in our tests it usually beat HSE06 in main-group semiconductors above 1.5 eV (tetrahedral ones mostly within 0.3), copper and silver halides, and wide-gap ionic crystals, though there it stays too narrow. Narrower gaps were too wide, and transition-metal oxides' by up to 3 eV. The DFT code gives the levels and the moments, and our own scripts find the band edges among them.", "caveats": ["The authors of HISS fitted its three parameters partly to the band gaps of a small set of solids, and this crystal may have been among them."]}, "notes": ["The DFT code calculated the crystal as relaxed in r²SCAN+rVV10, with no atom moved, in HISS, which has exact exchange only at middle range, on PBE: at most 36%, where two electrons are 0.8 Å apart, and none where they meet or are far apart."], "values": {"band_gap_by_HISS_in_eV": 2.6, "excess_of_the_least_direct_gap_over_the_band_gap_by_HISS_in_eV": 0}, "structure": {"cell": {"a": 7.167, "b": 45.27, "c": 11.646}, "sites": [["Ga", "16b", 0.0075, 0.1844, 0], ["Ga", "16b", 0.0268, 0.1336, 0.2306], ["Sn", "16b", 0.04, 0.3256, 0.0976], ["Ge", "8a", 0, 0, 0.3129], ["Ge", "8a", 0, 0, 0.8022], ["S", "16b", -0.0021, 0.0397, 0.2031], ["S", "16b", 0.0135, 0.3695, 0.924], ["S", "16b", -0.0049, 0.1441, 0.8933], ["S", "16b", 0.0074, 0.2544, 0.1773], ["S", "16b", 0.0172, 0.0392, 0.6861], ["S", "16b", 0.0923, 0.1809, 0.1857]], "relaxed_in": "r²SCAN+rVV10", "starting_structure": "a calculated one from the Materials Project"}, "notes_on_the_results": {"notes": ["Band gap (HISS): 2.60 eV, direct, at Γ. r²SCAN+rVV10's own gap is 1.51 eV, and direct."]}, "run_times": {"this_calculation": ["HISS single point with band energies (40 atoms, 9 k-points, bands at 4 k-points): 3.6 min on 32 vCPUs (AMD EPYC)."]}}